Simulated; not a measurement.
{"formula": "BaScSn", "space_group": "P4/nmm", "property": "orbital make-up of the electronic states", "method": {"name": "r²SCAN, with Löwdin's projections of the states", "program": "our DFT code", "known_error": "In our tests on 61 crystals, our DFT code and VASP agreed within 0.05 eV on a centre and 1 point on a share nine times in ten, but another choice of orbitals often changes a share by 10 to 60% of itself, and typically moves a centre by 0.1 eV, or by 0.3 for an early metal's d and 0.7 for a metal's p."}, "notes": ["Our DFT code projects the states on free atoms' orbitals, made orthogonal by Löwdin's method, and our own script averages over energy, so counts and shares are approximate.", "A shell's centre is the mean energy of the middle 80% of its filled states, over all its element's atoms, and its marks are the means around their 10% and 90% points. Its count includes its share of the bonds, so a formally empty shell has one too.", "Energies are from the Fermi level, and states are counted down to −17 eV. A shell may have gaps between its marks, so its centre is a mean and needn't be a level. Weight in a distant band can pull a mark far out, and the centre too.", "Densities of states are of both spins, and are converged to about 5%, except beside narrow peaks and in dips. Those at the Fermi level are averaged over about 0.1 eV, so beside a steep edge they take in its tail.", "The rest of the states lies in shells that aren't named, such as most elements' outer s, or in no orbital, as between the atoms. Most metals' empty p shells aren't projected on, so their neighbours' counts and shares take in part of that weight.", "The empty d shell of Ba is projected on for the shares, and not for the counts.", "The d shells of Ba and Sc are wide enough to take in part of the neighbours' states, so their weight in the filled states and at the Fermi level can be too high.", "These states are calculated without spin–orbit coupling, which would split Ba 5p and Sn 5p.", "The remaining notes are on the crystal's structure and ground state.", "r²SCAN can give a metal moments that are too large, or that the real one lacks, and can choose the wrong order."], "values": {"filled_shells": {"Ba 5p": {"electrons_per_atom": 6.0, "centre_eV": -14.27, "lower_mark_eV": -14.4, "upper_mark_eV": -14.1}, "Sc 3d": {"electrons_per_atom": 1.8, "centre_eV": -1.19, "lower_mark_eV": -4.1, "upper_mark_eV": -0.2}, "Sn 5s": {"electrons_per_atom": 1.6, "centre_eV": -7.13, "lower_mark_eV": -7.6, "upper_mark_eV": -6.0}, "Sn 5p": {"electrons_per_atom": 4.0, "centre_eV": -1.71, "lower_mark_eV": -2.9, "upper_mark_eV": -1.0}}, "states_at_the_fermi_level_per_eV_per_atom": 0.21, "mean_states_per_eV_per_atom_in_ranges_from_the_fermi_level": {"−1.5 to 0 eV": 0.82, "−0.3 to 0 eV": 0.68, "0 to 0.3 eV": 0.48, "0 to 1.5 eV": 1.12}, "shares_at_the_fermi_level_percent": {"Sc 3d": 48, "Ba 5d": 36, "Sn 5p": 7, "Sn 5s": 1, "the rest": 9}, "states_at_the_fermi_level_per_eV_per_atom_of_its_element": {"Ba 5d": 0.23, "Sc 3d": 0.31, "Sn 5s": 0.003, "Sn 5p": 0.044}}, "structure": {"origin_choice": 2, "cell": {"a": 4.856, "c": 8.777}, "sites": [["Ba", "2c", 0.25, 0.25, 0.3446], ["Sc", "2a", 0.75, 0.25, 0], ["Sn", "2c", 0.25, 0.25, 0.7903]], "relaxed_in": "r²SCAN", "starting_structure": "a calculated one from the Alexandria database"}, "ground_state": {"method": "r²SCAN", "program": "our DFT code", "energy_above_hull_meV_per_atom": 17, "magnetic_order": "antiferromagnetic"}, "notes_on_the_results": {"notes": ["Within 1.5 eV of the Fermi level the density of states, per eV and atom and averaged over about 0.1 eV, is highest (2.29) at −1.30 eV. It stays above half of that from −1.53 to −1.12 eV, which reaches beyond those 1.5 eV. Within 1.5 eV of the Fermi level it is lowest (0.15) at −0.70 eV."]}, "run_times": {"this_property": ["Our DFT code, r²SCAN single point with density of states, 2 runs (12 atoms, 192 k-points, 784-point k-mesh for the density of states, spin-polarised): 62 to 64 s each on 16 vCPUs (AMD EPYC).", "Of these, the runs added for the analysis of the shells (methods run: r²SCAN) used 17 vCPU-minutes.", "Of these, the runs added for the analysis of the Fermi level (methods run: r²SCAN) used 17 vCPU-minutes.", "A calculation may also rest on runs that weren't added for it."]}}